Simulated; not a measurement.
{"formula": "Ba5Nb4O15", "space_group": "P-3m1", "property": "surface energy and band edges", "of": {"face": "(1 0 -1 0)", "termination": "half a plane of O, with Ba2NbO2 at 0.84 Å beneath it as cut"}, "method": {"name": "r²SCAN on a slab, with HSE06 for the band edges that are marked so", "program": "dft", "known_error": "In our tests on ten faces, ionisation energies were on average 0.4 eV off in HSE06 and 0.8 in r²SCAN, and up to 1.1 and 1.7 too low (MgO), and seven faces' affinities 0.3 and 0.4 eV off on average, and up to 0.9 and 1.2; the surface energy is untested."}, "notes": ["The band edges are the crystal's own, and leave out the face's states in the gap.", "The cut leaves half of one plane on each side, and a face that ends in a whole plane can have very different values.", "The cut breaks 26.2 Ba–O (2.72 to 3.25 Å) and 5.8 Nb–O (1.94 to 2.09 Å) bonds per nm², for the two new faces together.", "The slab is bare and stoichiometric. A learned potential (PET-OMat) chose its cut and starting positions, from which r²SCAN relaxed it, with its middle held. A reconstruction may have been missed.", "The remaining notes are on the crystal's structure and ground state.", "In a wide-gap oxide of Ti, V, Nb, Ta, Mo or W, the gap in r²SCAN is typically 0 to 15% below the measured edge of absorption, by our tests."], "caution": "Some of these results are doubtful; see the notes after them.", "values": {"surface_energy_J_per_m2": 0.95, "ionisation_energy_eV": 5.65, "electron_affinity_eV": 2.44, "ionisation_energy_hse06_eV": 6.36, "electron_affinity_hse06_eV": 2.21, "gap_at_face_eV": 3.11, "filled_surface_states_above_valence_top_eV": 0.1, "tensile_surface_stress_averaged_over_directions_N_per_m": -0.4, "outer_atoms_move_out_from_slab_middle_A": {"O": 0.37}}, "structure": {"cell": {"a": 5.811, "c": 11.821}, "sites": [["Ba", "1a", 0, 0, 0], ["Ba", "2d", "1/3", "2/3", 0.2083], ["Ba", "2d", "1/3", "2/3", 0.5708], ["Nb", "2c", 0, 0, 0.317], ["Nb", "2d", "1/3", "2/3", 0.8948], ["O", "3e", 0.5, 0, 0], ["O", "6i", 0.1634, 0.8366, 0.3871], ["O", "6i", 0.1696, 0.8304, 0.8082]], "relaxed_in": "r²SCAN", "starting_structure": "a measured one from the Crystallography Open Database", "slab": {"atoms": 96, "thickness_A": 20.1, "surface_cell": {"a": 5.81, "b": 11.82, "gamma": 90.0}}}, "ground_state": {"method": "r²SCAN", "program": "dft", "energy_above_hull_meV_per_atom": 0, "magnetic_order": "none"}, "notes_on_the_results": {"notes": ["Relaxing moves O atoms by up to 1.5 Å, so the values are of a face that has rearranged, and may no longer end as it was cut."]}, "run_times": {"this_property": ["The learned potential PET-OMat, first guess at the structure, which DFT may not use (24 atoms): 10 s on 4 vCPUs (AMD EPYC).", "The learned potential PET-OMat, screening and relaxations of candidate slabs, 3 runs (at most 128 atoms): from 2.2 min (1 face) to 5.8 min (13 faces) on 16 vCPUs, summing to 11 min.", "r²SCAN relaxation in a fixed cell (24 atoms, 9 k-points, cell with vacuum, 5 steps): 31 s on 4 vCPUs (AMD EPYC).", "r²SCAN relaxation in a fixed cell, 7 runs (cell with vacuum): from 22 s (48 atoms, 9 k-points, 4 steps) to 28 min (120 atoms, 9 k-points, 8 steps) on 16 vCPUs, summing to 91 min.", "r²SCAN single point, 6 runs: from 6 s (24 atoms, 9 k-points, cell with vacuum) to 35 s (48 atoms, 16 k-points, cell with vacuum) on 4 vCPUs (AMD EPYC), summing to 95 s.", "r²SCAN single point, 11 runs (cell with vacuum): from 24 s (72 atoms, 3 k-points) to 4.2 min (120 atoms, 8 k-points) on 16 vCPUs, summing to 24 min.", "r²SCAN single point with band energies, 4 runs (cell with vacuum): from 17 s (48 atoms, 16 k-points, bands at 12 k-points) to 14 min (120 atoms, 8 k-points, bands at 18 k-points) on 16 vCPUs (AMD EPYC), summing to 35 min.", "r²SCAN single point with band energies (24 atoms, 36 k-points, bands at 1 k-point): 10 s on 4 vCPUs (AMD EPYC).", "HSE06 single point with band energies (24 atoms, 36 k-points, bands at 1 k-point): 74 s on 16 vCPUs (AMD EPYC).", "HSE06 single point, 4 runs (cell with vacuum): from 50 s (24 atoms, 9 k-points) to 65 min (72 atoms, 6 k-points) on 16 vCPUs, summing to 1.9 h.", "Together these used 74 vCPU-hours.", "These runs were for 4 cuts of its faces together."]}}